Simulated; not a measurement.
{"formula": "TlAgTeO3", "space_group": "Iba2", "property": "core-level shift in X-ray photoemission", "of": {"line": "Ag 3d", "reference": "silver, in space group 225"}, "method": {"name": "r²SCAN without spin–orbit coupling, with a core electron taken out of one atom in a supercell of 72 atoms, and the valence electrons relaxed (ΔSCF). Our own script subtracts the reference crystal's result", "program": "VASP 6.6.1, with our DFT code and pydefect 0.10.1 for a charged supercell's images", "known_error": "In our tests on 16 lines of oxides with a gap, 11 shifts were 0.4 to 1.5 eV above the measured ones, by 1.1 on average, and the others, which were Ti's and those of the narrow-gap Bi₂O₂Se, were up to 0.8 below them."}, "notes": ["The hole leaves the supercell charged. The screening part includes a correction of +0.36 eV for its periodic images, with the electrons' permittivity of 5.3 to 5.5 that our DFT code gives in r²SCAN.", "Counted from the valence band's top, as the known error's measurements of such crystals are too, a shift tells as much of that top as of the atom's charge. Counted from the Fermi level, as most spectra are, the line would lie higher by up to that top's real distance from the conduction band. The top is r²SCAN's, whose error differs between kinds of state, so a small shift between two crystals with unlike tops may be the functional's.", "A positive shift is a higher binding energy than the reference's. The initial-state part is from the level's depth in the ground state, and the screening part is positive where the hole is screened less well than in the reference. Satellites, vibrations and surfaces are left out.", "The level's depth is from the crystal's own cell, and the screening part from two runs of the supercell with the same settings, with the hole and without. There the hole's atom is a species of its own, and the others may have softer PAW files.", "The reference was calculated at its measured structure.", "The remaining notes are on the crystal's structure and ground state.", "r²SCAN+rVV10 puts Cu's and Ag's filled d levels too high, so such a compound's gap is typically 0.8 to 1.5 eV too narrow, and can close.", "With spin–orbit coupling a gap in r²SCAN+rVV10 is usually too narrow, so it needn't be nearer the real one than the gap without."], "caution": "The crystal's structure or ground state is in some doubt; see the notes after the results.", "structure": {"cell": {"a": 11.119, "b": 14.885, "c": 5.036}, "sites": [["Tl", "8c", 0.1172, 0.0915, 0], ["Ag", "8c", 0.1138, 0.2385, 0.4719], ["Te", "8c", 0.133, 0.3961, 0.9539], ["O", "8c", 0.1082, 0.2721, -0.0046], ["O", "8c", 0.1532, 0.3941, 0.5825], ["O", "8c", 0.2019, 0.0995, 0.536]], "relaxed_in": "r²SCAN+rVV10", "starting_structure": "a calculated one from the Materials Project"}, "values": {"binding_energy_from_the_valence_band_top_eV": 366.53, "binding_energy_shift_eV": -1.77, "initial_state_part_eV": -3.18, "screening_part_eV": 1.41, "counted_from": "the valence band's top", "reference_counted_from": "the Fermi level"}, "ground_state": {"method": "r²SCAN+rVV10", "program": "our DFT code", "energy_above_hull_meV_per_atom": 50, "magnetic_order": "none"}, "notes_on_the_results": {"notes": ["The remaining notes are on the crystal's structure and ground state.", "The ground state's band edges weren't searched for again with spin–orbit coupling, so its gap with that may be too wide."]}, "run_times": {"this_property": ["Our DFT code, r²SCAN DFPT permittivity and Born charges with their ground state (24 atoms, 48 k-points, further k-points of its own for the field's response): 47 s on 16 vCPUs (AMD EPYC).", "pydefect, image-charge correction: 2 s on 4 vCPUs (AMD EPYC).", "Its runs, timed or not, include those on its reference."]}}